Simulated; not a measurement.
{"material": "monolayer SnSe₂ on TaSe₂", "family": "contacts to monolayer semiconductors", "design": {"channel": "SnSe2", "contact": "TaSe2", "face": null}, "system": "monolayer SnSe₂ on TaSe₂", "channel": "SnSe₂", "contact": "TaSe₂", "contact_structure": "2H", "contact_face": "(0001)", "method": "One unstrained sheet on a slab of the contact, relaxed in r²SCAN+rVV10 by our DFT code, with 0.1 eV of Gaussian smearing, from a structure that the learned potential PET-MAD had chosen and relaxed. The free sheet's HSE06 band edges, with spin–orbit shifts from r²SCAN in VASP, are placed by the electrostatic potential at the sheet's innermost atoms. The values are the cells' weighted mean.", "check_against_measurements": {"summary": "Against published spectra of 18 monolayers on clean conductors (such as those of Bruix et al.), hole barriers were 0.20 eV off (root mean square, and 0.64 at worst), and the change from one channel to another 0.13 eV off, while three monolayer transistors' electron barriers (Xing et al. and Liu et al.) were 0.16 to 0.63 eV under the calculated ones. The change from one contact to another is much less sure: in those spectra it was 0.23 eV off, no better than predicting no change (0.20), and in devices, mostly of thicker flakes that were calculated as one sheet, it was 0.34 eV off against 0.42, a gain that rests on one laboratory's series, with only 5 of 14 large calculated changes measured at half their size or more. One more measured contact gave no result, as its relaxation didn't settle. A later comparison, with one spectrum each of MoSSe, WSSe, PtTe₂, phosphorene, arsenene and PbI₂ (such as that of Sakano et al.), was worse: their hole barriers were 0.38 eV off (0.73 for phosphorene), and a change of channel 0.41 eV, against 0.73 for predicting none. Beyond those, only the dichalcogenides of Mo and W, PtSe₂, InSe and GaSe were compared. The other properties, the metallic compounds and most of the other contacts weren't.", "properties": {"electron barrier": {"bar": "missed, with an error of 0.23 eV in a change of contact in spectra, against 0.20 for predicting no change, though it met the bar in devices and, over all the spectra, for a change of channel", "least_change_taken_as_resolved": "0.45 eV"}, "hole barrier": {"bar": "missed, with an error of 0.23 eV in a change of contact in spectra, against 0.20 for predicting no change, though it met the bar in devices and, over all the spectra, for a change of channel", "least_change_taken_as_resolved": "0.45 eV"}}, "failed": {"a barrier's change between two contacts, against spectra": "an error in a change of 0.23 eV, against a bar of 0.40 and 0.20 for predicting no change, though it beat that against devices"}}, "limits": "This is an ideal, clean and static contact to an undoped sheet, unlike a metal that is evaporated straight onto one. The free sheet's edges are moved rigidly, which leaves out the contact's screening of the gap and the mixing of their states. Barriers read from transistors can be far lower. Only Fe, Co and Ni have spin, and no charge density wave is looked for. The sheet can shift one thin slab's work function by up to about 0.3 eV.", "definitions": "The electron barrier is the sheet's conduction edge less the Fermi level, and the hole barrier the Fermi level less its valence edge. The spacing is between the two facing planes of atoms. The work of separation parts the two without letting either relax.", "free_sheet": {"lattice_A": [3.816, 3.816], "ionisation_energy_eV": 6.482, "electron_affinity_eV": 5.047}, "values": {"electron_barrier_eV": 0.508, "hole_barrier_eV": 0.927, "work_function_of_slab_underside_eV": 5.604, "vacuum_level_change_on_adding_sheet_eV": -0.045, "rigid_work_of_separation_J_per_m2": 0.258, "spacing_between_outer_planes_A": 3.398}, "cells": [{"contact_thickness": "2 layers", "contact_strains": [-0.0034, -0.0034], "area_A2": 163.96, "weight": 1, "values": {"electron_barrier_eV": 0.508, "hole_barrier_eV": 0.927, "work_function_of_slab_underside_eV": 5.604, "vacuum_level_change_on_adding_sheet_eV": -0.045, "rigid_work_of_separation_J_per_m2": 0.258, "spacing_between_outer_planes_A": 3.398}, "largest_force_eV_per_A": 0.016, "structure_from_learned_potential": {"cell_A": [[-3.816, 13.22, 0.0], [-9.54, -9.915, 0.0], [0.0, 0.0, 30.447]], "symbols": ["Sn", "Se", "Se", "Sn", "Se", "Se", "Sn", "Se", "Se", "Sn", "Se", "Se", "Sn", "Se", "Se", "Sn", "Se", "Se", "Sn", "Se", "Se", "Sn", "Se", "Se", "Sn", "Se", "Se", "Sn", "Se", "Se", "Sn", "Se", "Se", "Sn", "Se", "Se", "Sn", "Se", "Se", "Se", "Se", "Se", "Se", "Se", "Se", "Se", "Se", "Se", "Se", "Se", "Se", "Se", "Se", "Se", "Se", "Ta", "Ta", "Ta", "Ta", "Ta", "Ta", "Ta", "Ta", "Ta", "Ta", "Ta", "Ta", "Ta", "Ta", "Ta", "Ta", "Se", "Se", "Se", "Se", "Se", "Se", "Se", "Se", "Se", "Se", "Se", "Se", "Se", "Se", "Se", "Se", "Se", "Se", "Se", "Se", "Se", "Se", "Se", "Se", "Se", "Se", "Se", "Se", "Se", "Se", "Se", "Se", "Ta", "Ta", "Ta", "Ta", "Ta", "Ta", "Ta", "Ta", "Ta", "Ta", "Ta", "Ta", "Ta", "Ta", "Ta", "Ta", "Se", "Se", "Se", "Se", "Se", "Se", "Se", "Se", "Se", "Se", "Se", "Se", "Se", "Se", "Se", "Se"], "positions_A": [[-18.651, -8.673, 21.884], [-18.657, -6.455, 23.424], [-16.757, -7.569, 20.28], [-20.56, -5.37, 21.832], [-20.555, -3.168, 23.412], [-18.653, -4.267, 20.251], [-22.457, -2.069, 21.845], [-22.461, 0.125, 23.441], [-20.543, -0.948, 20.272], [-16.742, -5.367, 21.835], [-16.74, -3.166, 23.407], [-14.832, -4.268, 20.246], [-18.643, -2.064, 21.832], [-18.63, 0.136, 23.422], [-16.737, -0.96, 20.245], [-20.548, 1.243, 21.881], [-20.548, 3.451, 23.446], [-18.656, 2.362, 20.275], [-14.83, -2.069, 21.828], [-14.836, 0.134, 23.41], [-12.914, -0.979, 20.272], [-16.735, 1.242, 21.828], [-16.729, 3.445, 23.409], [-14.836, 2.338, 20.246], [-18.644, 4.552, 21.854], [-18.646, 6.756, 23.413], [-16.744, 5.657, 20.246], [-11.012, -2.072, 21.876], [-11.028, 0.137, 23.443], [-9.101, -0.962, 20.307], [-12.927, 1.236, 21.848], [-12.932, 3.448, 23.408], [-11.024, 2.324, 20.276], [-14.83, 4.545, 21.822], [-14.834, 6.74, 23.405], [-12.919, 5.646, 20.244], [-16.736, 7.848, 21.826], [-16.75, 10.038, 23.418], [-14.809, 8.955, 20.267], [-2.978, 9.887, 16.813], [-5.372, 7.402, 16.845], [-2.042, 6.591, 16.816], [-7.755, 4.906, 16.839], [-4.421, 4.087, 16.845], [-1.09, 3.272, 16.851], [-10.129, 2.433, 16.804], [-6.81, 1.595, 16.804], [-3.477, 0.777, 16.845], [-0.12, -0.039, 16.847], [-9.195, -0.862, 16.774], [-5.875, -1.701, 16.81], [-2.519, -2.517, 16.85], [-8.258, -4.159, 16.816], [-4.913, -4.998, 16.845], [-7.285, -7.477, 16.848], [-3.484, 7.955, 15.158], [-5.851, 5.466, 15.18], [-2.518, 4.64, 15.176], [-8.227, 2.996, 15.147], [-4.892, 2.16, 15.168], [-1.563, 1.335, 15.19], [-10.633, 0.521, 15.129], [-7.277, -0.319, 15.127], [-3.947, -1.147, 15.174], [-4.433, 11.258, 15.175], [-9.685, -2.804, 15.134], [-6.337, -3.638, 15.158], [-6.813, 8.772, 15.186], [-8.725, -6.108, 15.177], [-9.196, 6.289, 15.181], [-11.581, 3.821, 15.171], [-3.012, 9.882, 13.491], [-5.392, 7.397, 13.51], [-2.059, 6.566, 13.493], [-7.758, 4.93, 13.504], [-4.423, 4.094, 13.511], [-1.09, 3.258, 13.518], [-10.148, 2.456, 13.488], [-6.796, 1.62, 13.484], [-3.463, 0.782, 13.514], [-0.138, -0.035, 13.516], [-9.198, -0.867, 13.474], [-5.845, -1.706, 13.491], [-2.522, -2.524, 13.515], [-8.244, -4.187, 13.494], [-4.897, -5.008, 13.511], [-7.287, -7.474, 13.513], [-10.972, -1.377, 10.327], [-3.816, 6.059, 10.327], [-10.018, -4.682, 10.327], [-6.201, 3.58, 10.327], [-2.862, 2.754, 10.327], [-9.063, -7.987, 10.327], [-8.586, 1.102, 10.327], [-5.247, 0.275, 10.327], [-1.908, -0.551, 10.327], [-11.926, 1.928, 10.327], [-7.632, -2.203, 10.327], [-4.293, -3.03, 10.327], [-4.77, 9.364, 10.327], [-6.678, -5.508, 10.327], [-7.155, 6.885, 10.327], [-9.54, 4.407, 10.327], [-3.339, 7.987, 8.671], [-5.724, 5.508, 8.671], [-2.385, 4.682, 8.671], [-8.109, 3.03, 8.671], [-4.77, 2.203, 8.671], [-1.431, 1.377, 8.671], [-10.494, 0.551, 8.671], [-7.155, -0.275, 8.671], [-3.816, -1.102, 8.671], [-4.293, 11.292, 8.671], [-9.54, -2.754, 8.671], [-6.201, -3.58, 8.671], [-6.678, 8.813, 8.671], [-8.586, -6.059, 8.671], [-9.063, 6.334, 8.671], [-11.449, 3.856, 8.671], [-10.972, -1.377, 7.0], [-3.816, 6.059, 7.0], [-10.018, -4.682, 7.0], [-6.201, 3.58, 7.0], [-2.862, 2.754, 7.0], [-9.063, -7.987, 7.0], [-8.586, 1.102, 7.0], [-5.247, 0.275, 7.0], [-1.908, -0.551, 7.0], [-11.926, 1.928, 7.0], [-7.632, -2.203, 7.0], [-4.293, -3.03, 7.0], [-4.77, 9.364, 7.0], [-6.678, -5.508, 7.0], [-7.155, 6.885, 7.0], [-9.54, 4.407, 7.0]]}, "structure_after_dft": {"cell_A": [[-3.816, 13.22, 0.0], [-9.54, -9.915, 0.0], [0.0, 0.0, 30.447]], "symbols": ["Sn", "Se", "Se", "Sn", "Se", "Se", "Sn", "Se", "Se", "Sn", "Se", "Se", "Sn", "Se", "Se", "Sn", "Se", "Se", "Sn", "Se", "Se", "Sn", "Se", "Se", "Sn", "Se", "Se", "Sn", "Se", "Se", "Sn", "Se", "Se", "Sn", "Se", "Se", "Sn", "Se", "Se", "Se", "Se", "Se", "Se", "Se", "Se", "Se", "Se", "Se", "Se", "Se", "Se", "Se", "Se", "Se", "Se", "Ta", "Ta", "Ta", "Ta", "Ta", "Ta", "Ta", "Ta", "Ta", "Ta", "Ta", "Ta", "Ta", "Ta", "Ta", "Ta", "Se", "Se", "Se", "Se", "Se", "Se", "Se", "Se", "Se", "Se", "Se", "Se", "Se", "Se", "Se", "Se", "Se", "Se", "Se", "Se", "Se", "Se", "Se", "Se", "Se", "Se", "Se", "Se", "Se", "Se", "Se", "Se", "Ta", "Ta", "Ta", "Ta", "Ta", "Ta", "Ta", "Ta", "Ta", "Ta", "Ta", "Ta", "Ta", "Ta", "Ta", "Ta", "Se", "Se", "Se", "Se", "Se", "Se", "Se", "Se", "Se", "Se", "Se", "Se", "Se", "Se", "Se", "Se"], "positions_A": [[-18.654, -8.664, 21.823], [-18.661, -6.451, 23.379], [-16.762, -7.557, 20.23], [-20.561, -5.362, 21.784], [-20.559, -3.16, 23.367], [-18.65, -4.256, 20.21], [-22.458, -2.061, 21.789], [-22.461, 0.131, 23.39], [-20.532, -0.942, 20.225], [-16.745, -5.36, 21.795], [-16.74, -3.157, 23.372], [-14.838, -4.262, 20.208], [-18.644, -2.053, 21.794], [-18.63, 0.149, 23.384], [-16.732, -0.949, 20.211], [-20.549, 1.25, 21.83], [-20.552, 3.46, 23.395], [-18.65, 2.371, 20.236], [-14.832, -2.061, 21.792], [-14.826, 0.147, 23.372], [-12.922, -0.98, 20.224], [-16.732, 1.253, 21.794], [-16.726, 3.46, 23.368], [-14.836, 2.347, 20.199], [-18.648, 4.562, 21.805], [-18.646, 6.76, 23.373], [-16.746, 5.665, 20.198], [-11.014, -2.067, 21.82], [-11.026, 0.145, 23.389], [-9.105, -0.962, 20.258], [-12.926, 1.245, 21.793], [-12.931, 3.457, 23.361], [-11.028, 2.331, 20.219], [-14.831, 4.555, 21.771], [-14.83, 6.746, 23.36], [-12.914, 5.651, 20.192], [-16.737, 7.853, 21.782], [-16.744, 10.044, 23.375], [-14.813, 8.954, 20.216], [-2.839, 9.951, 16.835], [-5.251, 7.439, 16.833], [-1.92, 6.639, 16.76], [-7.614, 4.954, 16.894], [-4.302, 4.155, 16.87], [-0.958, 3.334, 16.851], [-9.986, 2.472, 16.769], [-6.669, 1.626, 16.761], [-3.352, 0.8, 16.806], [0.015, -0.015, 16.82], [-9.051, -0.798, 16.771], [-5.734, -1.649, 16.811], [-2.389, -2.488, 16.892], [-8.119, -4.124, 16.746], [-4.777, -4.968, 16.821], [-7.126, -7.416, 16.864], [-3.402, 8.075, 15.152], [-5.761, 5.495, 15.173], [-2.438, 4.628, 15.165], [-8.062, 3.127, 15.147], [-4.728, 2.274, 15.162], [-1.413, 1.404, 15.188], [-10.526, 0.53, 15.118], [-7.135, -0.323, 15.105], [-3.784, -1.189, 15.161], [-4.354, 11.237, 15.173], [-9.544, -2.704, 15.111], [-6.122, -3.56, 15.136], [-6.662, 8.86, 15.171], [-8.585, -6.151, 15.163], [-9.011, 6.282, 15.172], [-11.443, 3.925, 15.172], [-2.875, 9.945, 13.459], [-5.263, 7.43, 13.51], [-1.94, 6.613, 13.522], [-7.615, 4.975, 13.444], [-4.305, 4.16, 13.472], [-0.959, 3.316, 13.502], [-10.004, 2.498, 13.517], [-6.661, 1.662, 13.507], [-3.336, 0.813, 13.541], [0.004, -0.01, 13.544], [-9.059, -0.797, 13.437], [-5.697, -1.65, 13.45], [-2.38, -2.489, 13.453], [-8.101, -4.151, 13.521], [-4.753, -4.982, 13.506], [-7.122, -7.422, 13.483], [-10.972, -1.377, 10.382], [-3.816, 6.059, 10.382], [-10.018, -4.682, 10.382], [-6.201, 3.58, 10.382], [-2.862, 2.754, 10.382], [-9.063, -7.987, 10.382], [-8.586, 1.102, 10.382], [-5.247, 0.275, 10.382], [-1.908, -0.551, 10.382], [-11.926, 1.928, 10.382], [-7.632, -2.203, 10.382], [-4.293, -3.03, 10.382], [-4.77, 9.364, 10.382], [-6.678, -5.508, 10.382], [-7.155, 6.885, 10.382], [-9.54, 4.407, 10.382], [-3.339, 7.987, 8.724], [-5.724, 5.508, 8.724], [-2.385, 4.682, 8.724], [-8.109, 3.03, 8.724], [-4.77, 2.203, 8.724], [-1.431, 1.377, 8.724], [-10.494, 0.551, 8.724], [-7.155, -0.275, 8.724], [-3.816, -1.102, 8.724], [-4.293, 11.292, 8.724], [-9.54, -2.754, 8.724], [-6.201, -3.58, 8.724], [-6.678, 8.813, 8.724], [-8.586, -6.059, 8.724], [-9.063, 6.334, 8.724], [-11.449, 3.856, 8.724], [-10.972, -1.377, 7.055], [-3.816, 6.059, 7.055], [-10.018, -4.682, 7.055], [-6.201, 3.58, 7.055], [-2.862, 2.754, 7.055], [-9.063, -7.987, 7.055], [-8.586, 1.102, 7.055], [-5.247, 0.275, 7.055], [-1.908, -0.551, 7.055], [-11.926, 1.928, 7.055], [-7.632, -2.203, 7.055], [-4.293, -3.03, 7.055], [-4.77, 9.364, 7.055], [-6.678, -5.508, 7.055], [-7.155, 6.885, 7.055], [-9.54, 4.407, 7.055]]}}], "notes_on_the_results": {"notes": ["the contact's top layer has distorted, by up to 0.11 Å, as in a charge density wave that fits this cell or by the sheet's pull, while the slab's bottom was held flat, so the barriers and the step in the vacuum level include any change that this makes in the contact"]}, "run_times": ["starting structure from the learned potential PET-MAD (135 atoms): 61 s on 16 vCPUs (AMD EPYC).", "r²SCAN+rVV10 relaxation in our DFT code, 2 runs (135 atoms): 922 to 5,601 s each on 60 vCPUs (AMD EPYC).", "r²SCAN+rVV10 single point in our DFT code (135 atoms): 291 s on 60 vCPUs (AMD EPYC).", "r²SCAN+rVV10 single points on the whole and its two parts in our DFT code (135 atoms): 212 s on 60 vCPUs (AMD EPYC)."]}